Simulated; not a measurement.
{"title": "A matched pair for the selective deposition of Mo: MoCp₂H₂, with SiMe₃(NMe₂) as the inhibitor, on TiN(100) and on SiO₂", "precursor": "MoCp₂H₂ [bis(cyclopentadienyl)dihydridomolybdenum]", "inhibitor": "SiMe₃(NMe₂) [(dimethylamino)trimethylsilane]", "co-reactant": "H₂ [hydrogen]", "series": ["Selective deposition: each precursor, after SiMe₃(NMe₂) [(dimethylamino)trimethylsilane], on two surfaces. The first is bare TiN(100), and the second is amorphous SiO₂ with 4.1 OH per nm²", "Selective deposition: MoCp₂H₂ [bis(cyclopentadienyl)dihydridomolybdenum], after each inhibitor, on two surfaces. The first is bare TiN(100), and the second is amorphous SiO₂ with 4.1 OH per nm²"], "method": "Plane-wave PAW DFT, on periodic slabs. Learned potentials quenched any glass and proposed the poses and paths, and r²SCAN+rVV10 refined the lowest, so it gives the structures, bond lengths and charges. The other functionals' energies are single points on those structures, with hybrids only where the slab has a gap. A lower pose or path may exist, and only a few sorts of first reaction were searched. On a layer those were up to three sorts at what is left of the surface, and one attack on the inhibitor.", "known_errors": "Such calculations failed our test of whether they predict a measured selectivity. A kinetic rule, which we fixed beforehand, turned their energies into a call of growth on one surface, on the other, or with no selectivity. It was right for 22 of 50 published cases (44%), where always saying “no selectivity” is right for 25. Of the 25 selective cases it got 6 and had 3 backwards, and it called 9 of the other 25 selective. Where all the functionals agreed it was right for 19 of 38. On 24 further cases it got 11, as does that same guess. This tests the slabs, the energies and that rule together, and says nothing of any one energy's accuracy. The simpler comparisons of rates that are given here weren't tested themselves, and neither they nor the methods' agreement should be read as a forecast of whether or where a film grows. Each surface is one small, ideal patch, which is taken to stay as it is. A rate is that of the most reactive site that was found, however scarce, so a face with few such sites can seem as reactive as one with many. Steps, grain boundaries, dirt, later reactions, the precursor's decomposition in the gas and the growth of nuclei are left out, so a ratio of first steps' rates isn't a film's selectivity. This method's transition states missed our check against measurements: r²SCAN+rVV10 put 18 of 19, mostly of small molecules on silicon and metals, lower against the gas than experiments do, and was off by 0.38 eV on average (76% of their mean size, or 3.7 decades in a rate at 250 °C), and rev-vdW-DF2 by 0.30 eV (59%). A second check judged r²SCAN+rVV10's mean errors by pass marks that we fixed beforehand. Its measurements are mostly of small molecules, and its desorptions mostly of weakly bound ones, near 200 K. The 55 free-energy barriers to desorption from metals were 22% off, mostly too high, which passes, but is no better than guessing one value for all (rev-vdW-DF2 was 30% off, mostly too low, and misses). Without Au and Ag r²SCAN+rVV10's error is 32%, which would miss. The 31 on bare oxides and graphite were 18% off, which passes (rev-vdW-DF2 was 29% off, and misses). The 20 prefactors of desorption were 1.5 decades off, mostly too high, which only just passes, but is no better than guessing one value for all. The 16 free-energy barriers to a first reaction on metals were 26% off, mostly too low, which misses (rev-vdW-DF2 was 26% off, mostly too low, and misses). The 14 free-energy barriers to a layer's decomposition on metals were 51% off, mostly too high, which misses, and is no better than guessing one value for all (rev-vdW-DF2 was 50% off, and misses). The worst was four times too high, in a perfect layer that left its fragments no free site, and 3 more layers gave no value. The 10 chances that a precursor reacts at a collision were 4.2 decades off, too high in 8, which misses, and is no better than guessing one value for all (rev-vdW-DF2 was 4.0 decades off, too high in 8, and misses). About half of those references are our estimates from the dose that saturates a face, whereas the calculation is for its best site. The 12 chances that H₂ or CH₄ reacts at a collision with a metal were 1.6 decades off, too high in 12, which passes (rev-vdW-DF2 was 1.0 decades off, too high in 10, and passes). The 43 full layers' densities were 27% off, which misses. On metals the outcome was right for 42 of 43 molecules that react on heating, and 18 of 27 that leave whole, which misses. Another 5 of its slowest cases hadn't ended. No rate was checked for a precursor of Mo, Ru or Hf, on a native oxide, or for any precursor on a layer. The SiO₂ slab isn't in its lowest form. The values here count from the slab as it was prepared, unless they say otherwise.", "definitions": "Energies are electronic ones, in eV, with no zero-point term. A binding energy, a top and a reaction energy count from the surface and the molecule apart, and are negative where they lie lower. A reaction's top is its highest saddle, or what stands in for one, and its products may lie higher still. Its barrier is that top above the whole molecule's bound state, as it's given. No barrier was searched between that state and the gas or a path's start, so the desorption barrier is taken as the binding's size. A reaction's values are those of the site where its path was followed, and its product may lie lower at another. A table of the fastest reaction's rates takes each method's own fastest at each temperature. But on a layer each reaction's way in from the gas was followed too, and gives the top where it's the harder step. A layer's loss counts from the intact layer, with any co-reactant apart. It's that of one of the better-held molecules, so a weaker one may go sooner, and the last ones later. A method that has no value for it is given r²SCAN+rVV10's in the fates. Those and the uptakes are a freshly dosed layer's, before any co-reactant. A star marks what is bound to the surface, and ·H a molecule or ligand that has taken up a hydrogen.", "rates": {"about": "Rates are by transition-state theory, from each named method's energies on r²SCAN+rVV10's structures, with a value for each temperature. The spread is the range of the methods' logarithms. rev-vdW-DF2 and optB88-vdW are close kin, so their agreement shows little. Gases are ideal, with their translation, rigid rotation, symmetry number and spin. Calculated vibrations are r²SCAN+rVV10's harmonic ones, of the whole molecule and of the surface's light atoms that it engages. A small imaginary one counts as real, and any under 50 cm⁻¹ is raised to that. Estimated vibrations come from a rule of ours, which turns a gas's rigid motions into soft vibrations and is fitted to calculated ones, so their prefactors are only typical ones. On 919 calculated states, most of them outside that fit, it misses the free energy's thermal part by 12% on average (about 13-fold in a rate at 280 °C), and by far more with bulky ligands, so it's shifted to match a like calculated state where there is one. For a bulky precursor that is bonded or reacting on an insulator's layer, that shift instead comes from fits of ours to how tightly its structure is held, made on about 4,000 calculated states. With each face left out in turn, they miss those states' thermal part by 5% on average (about threefold in a rate at 250 °C). They're less sure in the most crowded states, and at a top that is no saddle. Every site is taken to cover 0.2 nm², to match the calculated one, to ignore its neighbours and to trap each molecule that strikes it while it's empty. Desorption follows from that by detailed balance. “At once” marks a constant over kT/h, about 10¹³ s⁻¹, where this theory fails and no spread is given. A reaction's rate is how fast an unreacted site is converted for good, if that were its only reaction. A product can fall back until its by-product leaves, or until a further step uses it up, which is assumed to take a second. Only the time that a site spends unreacted is counted, so a rate can exceed that step's. A layer's group that leaves as a molecule counts as lost only once it's in the gas. An H atom that splits off an arriving molecule on a metal is assumed not to return. The rate includes the wait for a molecule, so it can't exceed the collisions, and methods that all reach that limit may still differ on the barrier. Tunnelling, other conformers and a weakly bound molecule's free gliding are left out, so the spread isn't the whole error. These are single steps on an ideal face, and not rates of growth.", "celsius": [150, 250, 350], "pressures_Pa": {"precursor": 10, "inhibitor": 100, "co-reactant": 100}}, "surfaces": {"TiN(100)": {"is": "bare TiN(100)", "work_function_eV": {"r²SCAN+rVV10": 2.79}}, "SiO₂": {"is": "amorphous SiO₂ with 4.1 OH per nm²", "note": "This is one patch of 1.5 nm² of one glass, whose sites differ from each other and from other patches'. It has strained small rings, and hollows about 5 Å deep.", "slab's_band_edges_from_the_vacuum_eV": {"r²SCAN+rVV10": {"highest_filled": -8.15, "lowest_empty": -1.93}, "HSE06-D3(BJ)": {"highest_filled": -9.09, "lowest_empty": -1.75}}}}, "precursor_on_the_clean_surfaces": {"TiN(100)": {"cell": "1.16 nm², 104 atoms before the gas, 3×3 k-points and 510 eV", "doubts": ["Some of these results are doubtful; see the notes after them."], "whole_molecule": {"held_by": "1 bond between its Mo and the face's N, 1 bond between its C and the face's Ti and 2 bonds between its H and the face's Ti", "shortest_distances_Å": {"its Mo to the face's N": 2.15, "its C to the face's Ti": 2.34, "its H to the face's Ti": 1.98}, "its_most_stretched_bond": "Mo–C, by 103%", "bader_charge_of_the_bound_molecule_e": -0.88, "binding_energy_eV": {"r²SCAN+rVV10": -2.17, "rev-vdW-DF2": -1.79, "optB88-vdW": -2.03, "spread": "0.38 eV (18%)"}, "vibrations": "calculated"}, "fastest_reaction_by_r²SCAN+rVV10_at_250_C": {"equation": "MoCp₂H₂ → MoH₂(C₅H₅)* + C₅H₅*", "doubts": ["Some of these results are doubtful; see the notes after them."], "sort": "scission of its Mo–C₅H₅ bond", "lengths_at_its_top_Å": {"Mo–C, parting": 5.2}, "bader_charge_of_the_gas's_atoms_at_its_end_e": -0.97, "reaction_energy_eV": {"r²SCAN+rVV10": -2.32, "rev-vdW-DF2": -1.91, "optB88-vdW": -2.2, "spread": "0.41 eV (18%)"}, "vibrations": "calculated", "log10_prefactor_per_second_at_250_C": 13.2, "notes_on_the_results": {"doubts": ["By r²SCAN+rVV10 at 250 °C its product mostly falls back, so its rate rests on the assumed further step, and would be higher if that is quicker.", "One of its bonds parts where no saddle was located, so its saddle is that of another stage.", "On its path the molecule comes near its periodic image, so the values include that contact."]}}, "other_reactions": [{"equation": "MoCp₂H₂ → C₁₀H₁₁Mo* + H*, by C–H scission, with the H going to the face's N", "doubts": ["Some of these results are doubtful; see the notes after them."], "r²SCAN+rVV10": {"reaction_energy_eV": -1.12}, "notes_on_the_results": {"doubts": ["At 250 °C its product mostly falls back.", "On its path the molecule comes near its periodic image, so the values include that contact."]}}], "notes_on_the_results": {"doubts": ["The bound molecule comes within 2.2 Å of its periodic image, so its energy includes that contact.", "The bound molecule has a bond far longer than in the gas (Mo–C, by 103%), so it's only loosely called whole. Its binding, and the barriers that count from it, are those of a molecule that has already opened or partly come apart."]}}, "SiO₂": {"cell": "1.45 nm², 101 atoms before the gas, 1×1 k-points and 540 eV", "whole_molecule": {"held_by": "3 dihydrogen bonds between its H and the face's H", "shortest_distances_Å": {"its H to the face's H": 1.71}, "bader_charge_of_the_bound_molecule_e": 0.11, "binding_energy_eV": {"r²SCAN+rVV10": -1.25, "rev-vdW-DF2": -1.16, "optB88-vdW": -1.42, "HSE06-D3(BJ)": -1.36, "ωB97M-V": -1.31, "spread": "0.26 eV (21%)"}, "vibrations": "calculated", "desorption": {"log10_prefactor_per_second_at_250_C": 17.3, "log10_rate_constant_per_second": {"r²SCAN+rVV10": [3.9, 6.5, 8.2], "rev-vdW-DF2": [5.0, 7.4, 9.0], "optB88-vdW": [1.9, 4.9, 6.9], "HSE06-D3(BJ)": [2.5, 5.4, 7.3], "ωB97M-V": [3.2, 5.9, 7.7], "spread": [3.1, 2.5, 2.1]}}}, "fastest_reaction_by_r²SCAN+rVV10_at_250_C": {"equation": "O–H* + MoCp₂H₂ → O–MoH(C₅H₅)₂* + H₂", "doubts": ["Some of these results are doubtful; see the notes after them."], "sort": "exchange of its H with the face's O–H", "lengths_at_its_top_Å": {"O–H, parting": 2.14, "Mo–H, parting": 2.48, "H–H, forming": 0.76, "Mo–O, forming": 2.92}, "reaction_energy_with_the_by_product_in_the_gas_eV": {"r²SCAN+rVV10": -0.87, "rev-vdW-DF2": -0.86, "optB88-vdW": -1.23, "HSE06-D3(BJ)": -0.81, "ωB97M-V": -0.92, "spread": "0.42 eV (48%)"}, "desorption_barrier_of_the_by_product_eV": {"r²SCAN+rVV10": 0.06, "rev-vdW-DF2": 0.06, "optB88-vdW": 0.08, "HSE06-D3(BJ)": 0.08, "ωB97M-V": 0.08, "spread": "0.02 eV"}, "vibrations": "calculated", "log10_prefactor_per_second_at_250_C": 13.0, "notes_on_the_results": {"doubts": ["Bonds changed as its surface was relaxed, so that may differ from its description."]}}, "other_reactions": [{"equation": "O–H* + MoCp₂H₂ → O–MoH₂(C₅H₅)* + CpH", "r²SCAN+rVV10": {"reaction_energy_with_the_by_product_in_the_gas_eV": 1.22}}]}}, "inhibitor_on_the_clean_surfaces": {"TiN(100)": {"cell": "1.16 nm², 104 atoms before the gas, 3×3 k-points and 510 eV", "whole_molecule": {"held_by": "1 bond between its N and the face's Ti", "shortest_distances_Å": {"its N to the face's Ti": 2.53}, "its_most_stretched_bond": "Si–N, by 3%", "bader_charge_of_the_bound_molecule_e": -0.07, "binding_energy_eV": {"r²SCAN+rVV10": -1.21, "rev-vdW-DF2": -0.98, "optB88-vdW": -1.16, "spread": "0.23 eV (19%)"}, "vibrations": "calculated", "desorption": {"log10_prefactor_per_second_at_250_C": 19.3, "log10_rate_constant_per_second": {"r²SCAN+rVV10": [6.1, 8.7, 10.4], "rev-vdW-DF2": [8.9, 10.9, 12.2], "optB88-vdW": [6.8, 9.2, 10.8], "spread": [2.8, 2.2, 1.8]}}}, "fastest_reaction_by_r²SCAN+rVV10_at_250_C": {"equation": "SiMe₃(NMe₂) → C₅H₁₄NSi* + H*, by C–H scission, on the face's metal atoms", "doubts": ["Some of these results are doubtful; see the notes after them."], "sort": "scission of one of its C–H bonds on the face's metal atoms", "lengths_at_its_top_Å": {"C–H, parting": 1.67}, "bader_charge_of_the_gas's_atoms_at_its_end_e": -1.1, "vibrations": "calculated", "log10_prefactor_per_second_at_250_C": 12.3, "notes_on_the_results": {"doubts": ["By r²SCAN+rVV10 at 250 °C its H could return within a second, so its rate holds only if that H is carried off."]}}, "other_reactions": [{"equation": "SiMe₃(NMe₂) → C₅H₁₄NSi* + H*, by C–H scission, with the H going to the face's N", "notes_on_the_results": {"doubts": ["At 250 °C its product mostly falls back."]}}, {"equation": "SiMe₃(NMe₂) → SiMe₃* + NMe₂*", "notes_on_the_results": {"doubts": ["At 250 °C its product mostly falls back."]}}]}, "SiO₂": {"cell": "1.45 nm², 101 atoms before the gas, 1×1 k-points and 540 eV", "whole_molecule": {"held_by": "1 hydrogen bond between its N and the face's H", "shortest_distances_Å": {"its N to the face's H": 1.61}, "its_most_stretched_bond": "Si–N, by 3%", "bader_charge_of_the_bound_molecule_e": 0.12, "binding_energy_eV": {"r²SCAN+rVV10": -1.08, "rev-vdW-DF2": -1.06, "optB88-vdW": -1.3, "HSE06-D3(BJ)": -1.18, "ωB97M-V": -1.06, "spread": "0.24 eV (22%)"}, "vibrations": "calculated", "desorption": {"log10_prefactor_per_second_at_250_C": 18.4, "log10_rate_constant_per_second": {"r²SCAN+rVV10": [6.5, 8.8, 10.3], "rev-vdW-DF2": [6.8, 9.0, 10.5], "optB88-vdW": [4.0, 6.7, 8.6], "HSE06-D3(BJ)": [5.4, 7.9, 9.6], "ωB97M-V": [6.9, 9.1, 10.6], "spread": [2.9, 2.4, 2.0]}}}, "fastest_reaction_by_r²SCAN+rVV10_at_250_C": {"equation": "O–H* + SiMe₃(NMe₂) → O–SiMe₃* + HNMe₂", "doubts": ["Some of these results are doubtful; see the notes after them."], "sort": "exchange of its NMe₂ with the face's O–H", "lengths_at_its_top_Å": {"O–H, parting": 2.16, "H–N, forming": 1.02, "Si–O, forming": 1.93}, "reaction_energy_with_the_by_product_in_the_gas_eV": {"r²SCAN+rVV10": -0.99, "rev-vdW-DF2": -0.92, "optB88-vdW": -1.02, "HSE06-D3(BJ)": -1.01, "ωB97M-V": -1.0, "spread": "0.10 eV (10%)"}, "desorption_barrier_of_the_by_product_eV": {"r²SCAN+rVV10": 0.51, "rev-vdW-DF2": 0.47, "optB88-vdW": 0.66, "HSE06-D3(BJ)": 0.54, "ωB97M-V": 0.54, "spread": "0.19 eV (37%)"}, "vibrations": "calculated", "log10_prefactor_per_second_at_250_C": 12.1, "notes_on_the_results": {"doubts": ["An approximate top stands in for its transition state, so its rate is rough.", "Its top is a saddle that a separate search of ours found, and wasn't converged again here."]}}}}, "inhibitor_layers": {"TiN(100)": {"form": "a layer of SiC₅H₁₄N from SiMe₃(NMe₂), held by C–Ti and N–Ti bonds (SiMe₃(NMe₂) → SiC₅H₁₄N* + ½ H₂)", "doubts": ["Some of these results are doubtful; see the notes after them."], "molecules_in_the_cell": 4, "molecules_per_nm2": 2.2, "height_Å": 5.5, "bonds_to_the_face": {"C–Ti": {"for_each_molecule": 1.0, "mean_Å": 2.22}, "N–Ti": {"for_each_molecule": 1.0, "mean_Å": 2.41}}, "share_of_the_face_hidden_from_above": 0.92, "widest_opening_from_above_Å": 1.5, "widest_opening_with_one_missing_Å": 5.3, "energy_of_adding_the_first_eV": {"r²SCAN+rVV10": -0.99, "rev-vdW-DF2": -0.67, "optB88-vdW": -0.88, "spread": "0.32 eV (32%)"}, "notes_on_the_results": {"doubts": ["By r²SCAN+rVV10 this form wouldn't be taken up in 100 s at 100 Pa and then stay for a second, between 100 and 300 °C, so the layer may not form.", "The program warned of the cell with 1 molecule (density in vacuum).", "The program warned of the cell with 2 molecules (density in vacuum).", "The program warned of the cell with 3 molecules (density in vacuum).", "The program warned of the cell with 4 molecules (density in vacuum).", "The program warned of the cell with 5 molecules (density in vacuum).", "The program warned of the layer with a hole (density in vacuum)."]}}, "SiO₂": {"form": "a layer of SiC₃H₉ from SiMe₃(NMe₂), held by Si–O bonds, in place of some of the face's H (SiMe₃(NMe₂) + H* → SiC₃H₉* + C₂H₇N)", "molecules_in_the_cell": 4, "molecules_per_nm2": 2.8, "height_Å": 3.1, "bonds_to_the_face": {"Si–O": {"for_each_molecule": 1.0, "mean_Å": 1.67}}, "share_of_the_face_hidden_from_above": 0.79, "widest_opening_from_above_Å": 3.2, "widest_opening_with_one_missing_Å": 5.1, "face's_protons_left_in_the_cell": {"O–H": 2}, "energy_of_adding_the_first_eV": {"r²SCAN+rVV10": -1.06, "rev-vdW-DF2": -0.97, "optB88-vdW": -1.11, "HSE06-D3(BJ)": -1.12, "ωB97M-V": -1.06, "spread": "0.15 eV (14%)"}, "loss_by_heat": {"equation": "C₃H₉OSi* + H* → C₃H₁₀OSi", "doubts": ["Some of these results are doubtful; see the notes after them."], "reaction_energy_with_the_by_product_in_the_gas_eV": {"r²SCAN+rVV10": 2.16, "rev-vdW-DF2": 1.95, "optB88-vdW": 2.21, "HSE06-D3(BJ)": 2.31, "ωB97M-V": 2.17, "spread": "0.36 eV (17%)"}, "vibrations": "calculated and estimated", "log10_rate_per_molecule_per_second": {"r²SCAN+rVV10": [-5.6, -1.4, 1.1], "rev-vdW-DF2": [-3.7, -0.4, 1.9], "optB88-vdW": [-6.0, -1.5, 1.2], "HSE06-D3(BJ)": [-7.2, -2.5, 0.2], "ωB97M-V": [-5.7, -1.7, 0.8], "spread": [3.5, 2.1, 1.7]}, "notes_on_the_results": {"doubts": ["Its top has no imaginary vibration among the atoms that were moved, so it's very flat, or needs more of the face to move.", "A path with a saddle 0.28 eV lower was passed over, for its poorer product or its other stages.", "The step C₃H₉OSi* + H* → C₃H₁₀OSi uses up a cell's 2 remaining acidic H, so by itself it can take at most 2 of its 4 molecules, and only thins the layer.", "The layer is crowded, in that its weakest molecule gains 0.4 eV less than a lone one in r²SCAN+rVV10. Any one molecule's loss can relieve that, so a fast loss may only thin the layer."]}}, "loss_by_H₂": {"equation": "C₃H₉Si* + H₂ → C₃H₁₀Si + H*", "doubts": ["Some of these results are doubtful; see the notes after them."], "reaction_energy_with_the_by_product_in_the_gas_eV": {"rev-vdW-DF2": 1.13, "optB88-vdW": 1.4, "HSE06-D3(BJ)": 1.21, "ωB97M-V": 1.29}, "vibrations": "calculated", "log10_rate_per_molecule_per_second": {"rev-vdW-DF2": [-24.9, -19.4, -15.7], "optB88-vdW": [-25.6, -20.0, -16.1], "HSE06-D3(BJ)": [-25.7, -16.2], "ωB97M-V": [-27.4, -21.4, -17.4]}, "notes_on_the_results": {"doubts": ["The layer is crowded, in that its weakest molecule gains 0.4 eV less than a lone one in r²SCAN+rVV10. Any one molecule's loss can relieve that, so a fast loss may only thin the layer."]}}}}, "precursor_on_a_full_layer": {"TiN(100)": "It wasn't calculated, since this layer isn't shown to stay at any of these temperatures, by any of the methods.", "SiO₂": {"note": "These take the layer as given, though r²SCAN+rVV10 doesn't show it to stay at 350 °C.", "cell": "1.45 nm², with 149 atoms in the slab and its layer, 1×1 k-points and a cutoff of 540 eV", "not_searched": ["The clean face's reaction O–H* + MoCp₂H₂ → O–MoH₂(C₅H₅)* + CpH wasn't searched here."], "whole_molecule": {"held_by": "no bond or hydrogen bond, going by distances", "shortest_distances_Å": {"its H to an inhibitor's H": 2.16}, "height_of_its_Mo_above_the_undisturbed_layer's_highest_heavy_atom_Å": 1.6, "bader_charge_of_the_bound_molecule_e": 0.0, "binding_energy_eV": {"r²SCAN+rVV10": -0.59, "rev-vdW-DF2": -0.52, "optB88-vdW": -0.79, "HSE06-D3(BJ)": -0.64, "ωB97M-V": -0.72, "spread": "0.27 eV (46%)"}, "vibrations": "estimated", "desorption": {"log10_prefactor_per_second_at_250_C": 17.0, "log10_rate_constant_per_second": {"r²SCAN+rVV10": [11.3, 12.4, "at once"], "rev-vdW-DF2": [12.2, "at once", "at once"], "optB88-vdW": [8.9, 10.5, 11.5], "HSE06-D3(BJ)": [10.7, 11.9, 12.7], "ωB97M-V": [9.8, 11.2, 12.1], "spread": [3.3, null, null]}}}, "other_reactions": [{"equation": "O–[C₃H₉Si]* + MoCp₂H₂ → O–MoH(C₅H₅)₂* + [C₃H₉Si]H, where the inhibitor's group is in square brackets", "r²SCAN+rVV10": {"reaction_energy_with_the_by_product_in_the_gas_eV": 0.79}}]}}, "precursor_on_a_layer_with_one_molecule_missing": {"TiN(100)": "It wasn't calculated, since this layer isn't shown to stay at any of these temperatures, by any of the methods.", "SiO₂": {"note": "These take the layer as given, though r²SCAN+rVV10 doesn't show it to stay at 350 °C.", "cell": "1.45 nm², with 137 atoms in the slab and its layer, 1×1 k-points and a cutoff of 540 eV", "not_searched": ["The clean face's reaction O–H* + MoCp₂H₂ → O–MoH₂(C₅H₅)* + CpH wasn't searched here."], "whole_molecule": {"held_by": "no bond or hydrogen bond, going by distances", "shortest_distances_Å": {"its C to an inhibitor's H": 2.64}, "height_of_its_Mo_above_the_undisturbed_layer's_highest_heavy_atom_Å": 1.5, "bader_charge_of_the_bound_molecule_e": 0.0, "binding_energy_eV": {"r²SCAN+rVV10": -0.71, "rev-vdW-DF2": -0.67, "optB88-vdW": -0.93, "HSE06-D3(BJ)": -0.81, "ωB97M-V": -0.79, "spread": "0.26 eV (37%)"}, "vibrations": "estimated", "desorption": {"log10_prefactor_per_second_at_250_C": 17.0, "log10_rate_constant_per_second": {"r²SCAN+rVV10": [9.9, 11.3, 12.2], "rev-vdW-DF2": [10.4, 11.7, 12.5], "optB88-vdW": [7.3, 9.2, 10.4], "HSE06-D3(BJ)": [8.8, 10.4, 11.4], "ωB97M-V": [8.9, 10.5, 11.5], "spread": [3.1, 2.5, 2.1]}}}, "fastest_reaction_by_r²SCAN+rVV10_at_250_C": {"equation": "O–H* + MoCp₂H₂ → O–MoH(C₅H₅)₂* + H₂", "sort": "exchange of its H with the face's O–H", "lengths_at_its_top_Å": {"O–H, parting": 1.66, "Mo–H, parting": 1.91, "H–H, forming": 0.83, "Mo–O, forming": 2.35}, "reaction_energy_with_the_by_product_in_the_gas_eV": {"r²SCAN+rVV10": 0.0, "rev-vdW-DF2": 0.07, "optB88-vdW": -0.31, "HSE06-D3(BJ)": 0.11, "ωB97M-V": -0.06, "spread": "0.42 eV"}, "desorption_barrier_of_the_by_product_eV": "The products lie under 0.1 eV higher apart than where the path ended, which may be a strained state.", "vibrations": "estimated", "log10_prefactor_per_second_at_250_C": 12.6}}}, "comparison": {"about": "These are calculated steps on ideal slabs, and no forecast of whether or where a film grows, even where the methods agree. A rule that we built on such steps called 22 of 50 published cases of selective deposition rightly (44%), where always saying “no selectivity” gets 25. What follows comes from the same states as the rates above. The precursor's uptake is how often an empty site gains it for at least a second. Where the bound molecule stays that long, every collision is assumed to count, less any that a calculated saddle before that state turns back. Otherwise it's the collisions times the chance of its likeliest reaction that leaves its central atom there. It has a range where a product can fall back or carry that atom off, or where the whole molecule, if it ignored its neighbours, would fill most sites but leaves within a second, as the further step that uses that state up takes a second or no time. Where r²SCAN+rVV10 has a by-product leave within that second, its calculated exit is the further step, and gives no range. By our own criterion the inhibitor stays where a lone molecule takes the layer's form within 100 s at 100 Pa, and then can't return to the gas within a second. A form that loses an H to a metal, or an acidic one to a bare metallic nitride's N or a metal's adsorbed O (whose hop to the metal is assumed), stays instead unless it's over 0.2 eV uphill in free energy, with that H adsorbed or gone as H₂ at 0.1 Pa, and always where we lack the H's energy. The layer is then taken to be complete, unless heat removes one of its molecules, or takes one over the top of a scission on a metal (other than a β hydrogen's), within a second, which may only thin it, and the precursor then has no rate. Nor has it where a form that wouldn't last crosses such a top, or loses one of two fragments other than H, sooner than it returns to the gas. Otherwise, where no form stays the surface is taken to be clean, though a few molecules may still break there, and where only another form does, whose layer wasn't calculated, the precursor has no rate. A layer is full by our own cut-off on what a further molecule gains, and a missing molecule's site is as it was before the inhibitor came. Further bonds, cross-links and reactions of a molecule's leftover ligands are left out, and only a few sorts of loss were searched. A form that has given off a by-product is assumed not to return, though on a hydroxylated oxide it might, by taking a neighbouring OH's proton.", "the_inhibitor's_fate": {"TiN(100)": {"r²SCAN+rVV10": ["reacts too slowly to stay", "reacts too slowly to stay", "reacts too slowly to stay"], "rev-vdW-DF2": ["reacts too slowly to stay", "reacts too slowly to stay", "reacts too slowly to stay"], "optB88-vdW": ["reacts too slowly to stay", "reacts too slowly to stay", "reacts too slowly to stay"]}, "SiO₂": {"r²SCAN+rVV10": ["stays", "stays", "is thinned by heat"], "rev-vdW-DF2": ["stays", "stays", "is thinned by heat"], "optB88-vdW": ["stays", "stays", "is thinned by heat"], "HSE06-D3(BJ)": ["stays", "stays", "is thinned by heat"], "ωB97M-V": ["stays", "stays", "is thinned by heat"]}}, "log10_of_the_precursor's_uptake_on_TiN(100)_over_that_on_SiO₂": {"without the inhibitor": {"r²SCAN+rVV10": ["0.0 to 7.5", 6.9, 6.4], "rev-vdW-DF2": ["4.5 to 7.5", 6.8, "4.3 to 6.5"], "optB88-vdW": ["0.0 to 2.9", 3.2, 3.1], "spread": [4.6, 3.7, 3.4]}}, "at_250_C": {"the inhibitor": "By r²SCAN+rVV10, on TiN(100) the inhibitor reacts too slowly to stay, and on SiO₂ it stays. On TiN(100) the inhibitor would react in about 10^4.5 s, so a longer dose or a slightly lower barrier would leave some of it. On SiO₂ the inhibitor's own barrier is rough, as its top is no saddle. On SiO₂ heat removes a better-held molecule of the layer in very roughly 10^1 s (C₃H₉OSi* + H* → C₃H₁₀OSi, +2.2 eV), but that uses up the acidic H, and so only thins it. What that leaves can differ from the calculated gap. On SiO₂ one more molecule would still lower the free energy, by about 0.5 eV. On SiO₂ our full layer is denser than most measured trimethylsilyl layers on silica, so a real one may block far less.", "without the inhibitor": "By r²SCAN+rVV10, on TiN(100) the precursor binds by 2.2 eV and stays, and is assumed to be taken up at every collision, which is an upper limit, as any barrier on its way in is left out. On TiN(100) its bound state already has a bond far longer than in the gas, and so is partly reacted. On SiO₂ the precursor is taken up by reacting (O–H* + MoCp₂H₂ → O–MoH(C₅H₅)₂* + H₂), at about 10^-3 s⁻¹. Its calculated uptake is at least tenfold faster on TiN(100) by all 3 methods. It's over 1 s⁻¹ on both by optB88-vdW."}}}